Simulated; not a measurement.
{"reaction": "[Ge(OH)₅]⁻ + C₂H₄O₂ ⇌ [Ge(C₂H₃O₂)(OH)₄]⁻ + H₂O", "what": "Exchange of hydroxide, oxide or water for C₂H₄O₂, to give Ge(IV) with 1 × acetate, at a net charge of −1", "ligand": {"name": "acetate", "as_a_neutral_molecule": "C₂H₄O₂", "SMILES_without_its_movable_protons,_and_with_its_donors_numbered": "[O-:1]C(C)=[O:2]"}, "about": "An equilibrium in water at 25 °C and infinite dilution, of the sort that decides what wet etches, cleans and polishes dissolve and keep in solution. A complex here has one central atom, and is given in its lowest form found, with whatever number of bound waters that has. Ions and ligands are crossed to fill series, so many of these species would really precipitate, polymerise or react further, or form too slowly to be seen, and none of that is considered.", "series": ["Exchange of hydroxide, oxide or water for C₂H₄O₂, to give M(IV) with 1 × acetate, at a net charge of −1", "Exchange of hydroxide, oxide or water for L, with a charge of 0, to give Ge(IV) with 1 × L, at a net charge of −1", "Exchange of hydroxide, oxide or water for C₂H₄O₂, to give Ge(IV) with n × acetate, at a net charge of −1", "Exchange of hydroxide, oxide or water for C₂H₄O₂, to give Ge(IV) with 1 × acetate, at a net charge of q"], "method": {"solvent": "There are two models of the water, both inside a continuum. The fuller one gives each solute 12 explicit outer waters, beyond any that are bound to its centre. The other has no outer waters. The continuum has no hydrogen bonds, and hydrates small or highly charged ions too weakly, so without outer waters a reaction that neutralises charge is often too favourable by many powers of ten.", "structures": "The learned potential OrbMol-v2, with a cheap continuum and corrections from DFT, searched the number of bound waters, the donors, the protons' places, the shape and the conformation. The lowest forms were then relaxed in B3LYP-D4 by PySCF, in C-PCM water with SMD's radii, with def2-SVP on H to F, def2-TZVP on heavier atoms (less the main groups' f functions), and diffuse functions on N, chalcogens and halogens. They were ranked by their free energy in ωB97M-V, the main method, less 8 kJ/mol for each bound water, which is our estimate of its gain from outer waters. The lowest was given outer waters, as were any close second and any likely form with one or two more bound waters, which may last only among outer ones. The lowest of those was then taken, by that method and the potential's vibrations, or by DFT's own where those were in doubt. It's used in every method. The model with no outer waters uses the form from which that cluster was begun, which needn't be its own lowest. Except under its clusters, a species is described below as it is with no outer waters.", "outer_waters": "The learned potential searched about 250 arrangements of the outer waters on that form, and B3LYP-D4 relaxed the whole of the likeliest cluster in which the solute keeps its protons and ligands. Its vibrations are from one-sided differences of DFT's forces, less the potential's estimate of their anharmonic error. A solute X has the chemical potential of X(H₂O)₁₂, less that of (H₂O)₁₂ at a twelfth of the liquid's concentration. One minimum so stands for the liquid's many arrangements. Bound waters may come off as it relaxes, which leaves more than 12 outer ones, and those further ones are subtracted at water's own chemical potential. The solute's conformation isn't searched again among the waters, so it may keep an inner hydrogen bond that they would really open. A free ligand, or an ion with only water's ligands, usually has the mean of two or three independent searches. Any CCSD(T) value with outer waters is ωB97M-V's, plus what CCSD(T) changes in the reaction without them, in which each proton is for this counted as H₃O⁺ less H₂O. There is none if a species has another form among the waters.", "free_energies": "All methods share the terms for nuclear motion: a rigid rotor with B3LYP-D4's unscaled harmonic vibrations, from differences of its forces, with Grimme's free-rotor entropy for modes under about 100 cm⁻¹. Small imaginary wavenumbers, which waters' nearly free turns often give, count as real. The terms include the spin's multiplicity and the symmetry number, which for a complex and its clusters is that of its donors on the nearest ideal polyhedron, halved if it's chiral and its ligand isn't. A linear complex has the whole molecule's, if that is larger. Other forms, conformers and orbital degeneracy aren't counted. Solutes are at 1 mol/L, and water is the pure liquid.", "energies": "Final energies are single points by PySCF, in the def2-TZVPD basis with density fitting, in SMD's continuum of water at 25 °C, with SMD18's radii for Br and I and at least 2 Å for each metal. Elements past Kr have def2's scalar-relativistic core potentials, and there is no other relativity, no spin–orbit coupling and no counterpoise correction. The second continuum is C-PCM, with 1.2 times the van der Waals radii (1.32 Å for H, and at least 2.4 Å for metals) and no surface tensions. The values in a vacuum are on the same structures. There most ions with two or more negative charges don't bind their last electrons, which only the basis holds in. CCSD(T) is a composite estimate of its basis limit in a vacuum, with ωB97M-V's solvation energy added: Hartree–Fock in quadruple zeta, MP2's correlation extrapolated from triple and quadruple zeta (both by PySCF), and Psi4's DLPNO-CCSD(T) less its local MP2 in triple zeta, with its normal cut-offs, but for a tight one on pairs and looser ones on triples. The bases are jun-cc-pV(n+d)Z for H, B to F and Al to Cl, cc-pwCVnZ for the d block, and aug-cc-pwCVnZ less its highest diffuse shell for the heavier p block, with core potentials from Cu on. The d block's outer cores and the heavier p block's d shells are correlated, and other cores are frozen. On 14 small reactions of ours, the local approximation was 0.014 eV (0.6% of their mean size) from canonical CCSD(T) on average, and at most 0.04 eV (3%), and bound every complex a little too weakly.", "water": "With outer waters, a water molecule's chemical potential is the step from (H₂O)₁₂ to (H₂O)₁₃, by the means of about 16 searches of each. Without them, it's that of one molecule in the continuum, at 55.34 mol/L.", "properties": "Charges, spins and Wiberg's bond orders are of ωB97M-V's orbitals in SMD, in intrinsic atomic orbitals that are built on the free atoms' Hartree–Fock orbitals. The frontier levels are that calculation's too, where the lowest empty one is often a diffuse state, and the dipole is about the centre of mass.", "tests": "Of 464 species that were searched again with twice the starts, 13 came out over 14 kJ/mol lower with outer waters, which is 2.5 powers of ten in a constant, and 13 as much higher. The largest fall was 25 kJ/mol. Of 925 searches of outer waters on ions that had several, 1 ended over 25 kJ/mol above their middle one, or the lower of two. Such a stray is left out, but wouldn't be noticed in a complex with a ligand, which nearly always has only one. In 189 reactions with no outer waters, ωB97M-V/def2-QZVPPD was 2.9 kJ/mol from the main method on average (4.2% of their free energies' mean size). In 189 reactions with no outer waters, ωB97M-V by Psi4 was 0.9 kJ/mol from the main method on average (1.3% of their free energies' mean size).", "runs": "The runs below include those on rival forms, whose warnings needn't apply to the forms that are used."}, "results": [{"model": "with 12 outer waters", "equation": "[Ge(OH)₅]⁻ + C₂H₄O₂ ⇌ [Ge(C₂H₃O₂)(OH)₄]⁻ + H₂O", "known_error": "We found too few measured constants of this sort to check it. As a rough guide, this is the check of our binding constants. Against 553 binding constants that were measured, or follow from measured constants, ωB97M-V's values with 12 outer waters were 2.5 powers of ten off on average (50% of their mean size), with a mean error of +1.8.", "scatter": "Independent searches of one solute's outer waters scatter by about 6 kJ/mol, which here is a standard deviation of about 1.3 in the value.", "log₁₀ K of exchange": {"ωB97M-V": 4.1, "PBE0-D3(BJ)": 3.8, "r²SCAN-D4": 3.3, "CCSD(T)": 4.8}, "agreement": "The 4 methods agree in sign, and span 1.5, or 37% of ωB97M-V's value. They share the structures and the model of the water, whose errors aren't in that spread."}, {"model": "with no outer waters", "equation": "[Ge(OH)₅]⁻ + C₂H₄O₂ ⇌ [Ge(C₂H₃O₂)(OH)₄]⁻ + H₂O", "known_error": "We found too few measured constants of this sort to check it. As a rough guide, this is the check of our binding constants. Against 553 binding constants that were measured, or follow from measured constants, ωB97M-V's values with no outer waters were 9.3 powers of ten off on average (185% of their mean size), with a mean error of +9.3.", "log₁₀ K of exchange": {"ωB97M-V": 4.7, "PBE0-D3(BJ)": 5.4, "r²SCAN-D4": 5.1, "LC-ωPBE-D3(BJ)": 5.0, "CCSD(T)": 5.5}, "agreement": "The 5 methods agree in sign, and span 0.8, or 17% of ωB97M-V's value. They share the structures and the model of the water, whose errors aren't in that spread.", "in_another_continuum": {"ωB97M-V in C-PCM": 6.2}}], "free_energy's_parts_kJ_per_mol": {"ωB97M-V energy in a vacuum": -75.1, "ωB97M-V SMD solvation": 35.7, "B3LYP-D4 nuclear motion, with spin and symmetry": 12.3, "total with no outer waters": -27.1, "ωB97M-V change to the model with outer waters": 3.7, "total with 12 outer waters": -23.4}, "species": [{"species": "[Ge(OH)₅]⁻", "spin": "singlet", "coordination_number": 5, "shape": "trigonal bipyramidal", "bonds_to_the_centre": [{"donor": "OH", "B3LYP-D4_lengths_Å": [1.829, 1.829, 1.833, 1.875, 1.911], "ωB97M-V_bond_orders": [0.68, 0.67, 0.67, 0.6, 0.57]}], "ωB97M-V_charges_e": {"Ge": 1.7, "OH, on average": -0.54}, "most_positive_proton": {"on": "O", "ωB97M-V_charge_e": 0.395, "B3LYP-D4_bond_length_Å": 0.97}, "ωB97M-V_levels_eV": {"highest filled": -10.426, "lowest empty": 0.683}, "ωB97M-V_dipole_D": 5.75, "ωB97M-V_SMD_solvation_energy_kJ_per_mol": -310.9, "CCSD_T1_diagnostic": 0.0137, "B3LYP-D4_zero_point_energy_kJ_per_mol": 178.2, "B3LYP-D4_symmetric_stretch_of_the_bonds_to_the_centre_cm⁻¹": 607, "symmetry_number": 6, "searched": {"relaxations by the learned potential": 264, "constitutions ranked by DFT": 7, "forms that DFT began to relax": 7}, "other_forms": [{"form": "[GeO(OH)₃]⁻", "spin": "singlet", "shape": "tetrahedral", "donors": {"OH": 3, "O": 1}, "free_energy_above_it_with_no_outer_waters_kJ_per_mol": {"ωB97M-V": 12.7, "PBE0-D3(BJ)": 8.2, "r²SCAN-D4": 15.8, "LC-ωPBE-D3(BJ)": 8.3}}], "its_clusters_with_outer_waters": [{"hydrogen_bonds_given_to_the_outer_waters": 5, "hydrogen_bonds_taken_from_them": 7, "ωB97M-V_charge_on_them_e": -0.33, "B3LYP-D4_bonds_to_the_centre_Å": {"OH": [1.814, 1.826, 1.83, 1.887, 1.918]}, "ωB97M-V_chemical_potential_less_that_with_no_outer_waters_kJ_per_mol": -2.9}, {"hydrogen_bonds_given_to_the_outer_waters": 3, "hydrogen_bonds_taken_from_them": 6, "ωB97M-V_charge_on_them_e": -0.33, "B3LYP-D4_bonds_to_the_centre_Å": {"OH": [1.812, 1.829, 1.837, 1.879, 1.902]}, "ωB97M-V_chemical_potential_less_that_with_no_outer_waters_kJ_per_mol": -7.5}, {"hydrogen_bonds_given_to_the_outer_waters": 5, "hydrogen_bonds_taken_from_them": 6, "ωB97M-V_charge_on_them_e": -0.28, "B3LYP-D4_bonds_to_the_centre_Å": {"OH": [1.824, 1.827, 1.827, 1.871, 1.932]}, "ωB97M-V_chemical_potential_less_that_with_no_outer_waters_kJ_per_mol": 8.0}]}, {"species": "C₂H₄O₂", "spin": "singlet", "the_ligands'_movable_protons_are_on": {"carboxyl O": 1}, "most_positive_proton": {"on": "O", "ωB97M-V_charge_e": 0.427, "B3LYP-D4_bond_length_Å": 0.976}, "ωB97M-V_most_negative_donor's_charge_e": -0.61, "ωB97M-V_levels_eV": {"highest filled": -10.77, "lowest empty": 0.988}, "ωB97M-V_dipole_D": 2.73, "ωB97M-V_SMD_solvation_energy_kJ_per_mol": -27.4, "CCSD_T1_diagnostic": 0.0145, "B3LYP-D4_zero_point_energy_kJ_per_mol": 159.4, "symmetry_number": 1, "searched": {"relaxations by the learned potential": 132, "constitutions ranked by DFT": 1, "forms that DFT began to relax": 3}, "its_clusters_with_outer_waters": [{"hydrogen_bonds_given_to_the_outer_waters": 1, "hydrogen_bonds_taken_from_them": 2, "ωB97M-V_charge_on_them_e": 0.03, "ωB97M-V_chemical_potential_less_that_with_no_outer_waters_kJ_per_mol": 9.3}, {"hydrogen_bonds_given_to_the_outer_waters": 1, "hydrogen_bonds_taken_from_them": 3, "ωB97M-V_charge_on_them_e": -0.03, "ωB97M-V_chemical_potential_less_that_with_no_outer_waters_kJ_per_mol": 13.1}, {"hydrogen_bonds_given_to_the_outer_waters": 1, "hydrogen_bonds_taken_from_them": 2, "ωB97M-V_charge_on_them_e": 0.03, "ωB97M-V_chemical_potential_less_that_with_no_outer_waters_kJ_per_mol": 9.5}]}, {"species": "[Ge(C₂H₃O₂)(OH)₄]⁻", "spin": "singlet", "coordination_number": 5, "shape": "trigonal bipyramidal", "opposite_each_other": ["OH and carboxyl O of C₂H₃O₂"], "bonds_to_the_centre": [{"donor": "carboxyl O of C₂H₃O₂", "B3LYP-D4_lengths_Å": [2.149], "ωB97M-V_bond_orders": [0.33]}, {"donor": "OH", "B3LYP-D4_lengths_Å": [1.787, 1.806, 1.806, 1.834], "ωB97M-V_bond_orders": [0.76, 0.71, 0.71, 0.65]}], "ωB97M-V_charges_e": {"Ge": 1.71, "C₂H₃O₂": -0.65, "OH, on average": -0.52}, "most_positive_proton": {"on": "O", "ωB97M-V_charge_e": 0.402, "B3LYP-D4_bond_length_Å": 0.97}, "ωB97M-V_levels_eV": {"highest filled": -10.156, "lowest empty": 0.738}, "ωB97M-V_dipole_D": 8.48, "ωB97M-V_SMD_solvation_energy_kJ_per_mol": -271.8, "CCSD_T1_diagnostic": 0.0145, "B3LYP-D4_zero_point_energy_kJ_per_mol": 276.7, "symmetry_number": 3, "searched": {"relaxations by the learned potential": 352, "constitutions ranked by DFT": 18, "forms that DFT began to relax": 9}, "B3LYP-D4_harmonic_wavenumbers_cm⁻¹": "22 40 61 119 127 136 184 206 244 260 274 294 328 362 379 496 590 614 632 653 667 690 751 883 918 931 946 1023 1046 1216 1339 1406 1422 1431 1580 3044 3126 3162 3280 3784 3785 3809", "B3LYP-D4_atoms_Å": "Ge 0.000 0.000 0.000; O -1.976 0.608 0.587; C -2.945 -0.077 1.084; C -4.205 0.699 1.391; O -2.878 -1.305 1.318; H -5.006 0.038 1.744; H -4.534 1.241 0.491; H -3.982 1.453 2.163; O -0.515 0.625 -1.615; O 1.700 -0.448 -0.523; O -0.374 -1.679 0.484; O 0.516 1.216 1.233; H 2.176 0.324 -0.862; H -1.302 -1.715 0.832; H -1.425 0.956 -1.555; H -0.269 1.612 1.642", "its_clusters_with_outer_waters": [{"hydrogen_bonds_given_to_the_outer_waters": 3, "hydrogen_bonds_taken_from_them": 6, "ωB97M-V_charge_on_them_e": -0.24, "B3LYP-D4_bonds_to_the_centre_Å": {"carboxyl O of C₂H₃O₂": [2.106], "OH": [1.791, 1.796, 1.805, 1.849]}, "ωB97M-V_chemical_potential_less_that_with_no_outer_waters_kJ_per_mol": 4.6}], "the_first_cluster's_B3LYP-D4_atoms_Å": "Ge 0.000 0.000 0.000; O -1.743 0.369 1.123; C -2.569 -0.433 1.706; C -3.759 0.226 2.357; O -2.412 -1.671 1.738; H -4.416 -0.514 2.829; H -4.318 0.793 1.597; H -3.407 0.948 3.110; O -0.895 0.837 -1.312; O 1.525 -0.220 -1.022; O -0.179 -1.758 0.290; O 0.835 1.019 1.234; H 1.865 0.660 -1.322; H -0.986 -1.910 0.848; H -1.881 0.859 -1.202; H 0.287 1.228 2.025; O -1.941 3.116 1.203; H -1.948 2.131 1.130; H -1.095 3.380 0.783; O -0.521 2.045 3.480; H -1.057 2.623 2.899; H 0.098 2.642 3.925; O -3.262 0.433 -4.215; H -3.513 1.145 -4.822; H -2.274 0.423 -4.228; O -3.608 0.910 -1.474; H -3.589 0.830 -2.454; H -3.810 1.852 -1.274; O 2.354 2.293 -1.833; H 1.971 2.438 -2.731; H 1.811 2.844 -1.231; O -0.515 0.512 -3.933; H -0.622 0.650 -2.952; H 0.069 -0.277 -3.975; O 3.493 -1.779 0.016; H 4.330 -1.399 -0.287; H 2.795 -1.182 -0.360; O -0.446 -3.355 -1.986; H 0.144 -2.862 -2.593; H -0.387 -2.827 -1.157; O 1.204 2.596 -4.342; H 0.572 1.834 -4.285; H 1.812 2.366 -5.061; O -3.974 3.530 -0.604; H -3.229 3.476 0.046; H -3.689 4.186 -1.258; O 1.240 -1.562 -3.348; H 2.111 -1.751 -3.727; H 1.411 -1.085 -2.489; O 0.724 3.532 0.164; H 1.208 4.190 0.686; H 0.875 2.668 0.623"}], "run_times": ["a search by a learned potential (OrbMol-v2, with a cheap continuum), with single points by B3LYP-D4 in C-PCM water in PySCF, 3 runs (3 to 11 atoms): 18 to 78 s each on 8 vCPUs (AMD EPYC, Intel Xeon).", "relaxation of the likeliest forms by B3LYP-D4 in C-PCM water, in PySCF, 3 runs (3 to 11 atoms): 17 to 216 s each on 4 vCPUs (AMD EPYC).", "a search by a learned potential (OrbMol-v2, with a cheap continuum), with single points and forces by B3LYP-D4 in C-PCM water in PySCF, 3 runs (14 to 19 atoms): 85 to 324 s each on 8 vCPUs (AMD EPYC, Intel Xeon).", "relaxation of the likeliest forms by B3LYP-D4 in C-PCM water, in PySCF, 3 runs (14 to 19 atoms): 85 to 274 s each on 8 vCPUs (Intel Xeon).", "vibrations by B3LYP-D4 in C-PCM water, in PySCF, 4 runs (3 to 11 atoms): 5 to 200 s each on 4 vCPUs (AMD EPYC).", "def2-TZVPD single points in PySCF, in four functionals in SMD water, and in ωB97M-V also in C-PCM and a vacuum, 11 runs (3 to 16 atoms): 11 to 320 s each on 4 vCPUs (AMD EPYC, Intel Xeon).", "a search for forms with more bound waters by a learned potential (OrbMol-v2, with a cheap continuum), with single points by B3LYP-D4 in C-PCM water in PySCF, 2 runs (14 to 19 atoms): 29 to 48 s each on 8 vCPUs (AMD EPYC, Intel Xeon).", "a search of outer waters by a learned potential (OrbMol-v2, with a cheap continuum), 7 runs (44 to 52 atoms): 580 to 874 s each on 32 vCPUs (AMD EPYC).", "relaxation with outer waters by B3LYP-D4 in C-PCM water, in PySCF, 7 runs (44 to 52 atoms): 288 to 818 s each on 16 vCPUs (AMD EPYC).", "vibrations with outer waters by B3LYP-D4 in C-PCM water, in PySCF, 11 runs (44 to 52 atoms): 1,013 to 1,825 s each on 32 vCPUs (AMD EPYC, Intel Xeon).", "def2-TZVPD single points in PySCF, in three functionals in SMD water, 4 runs (47 to 52 atoms): 666 to 954 s each on 16 vCPUs (AMD EPYC).", "def2-TZVPD single points in PySCF, in three functionals in SMD water, 3 runs (44 atoms): 1,020 to 1,484 s each on 8 vCPUs (AMD EPYC, Intel Xeon).", "vibrations by B3LYP-D4 in C-PCM water, in PySCF (16 atoms): 230 s on 16 vCPUs (AMD EPYC)."]}